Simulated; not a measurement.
{"formula": "GaAlS3", "space_group": "Cc", "property": "surface energy and band edges", "of": {"face": "(2 0 -1)", "terminations": ["half a plane of Ga, with S at 0.70 Å beneath it as cut", "half a plane of Ga, with S at 0.33 Å beneath it as cut"]}, "method": {"name": "r²SCAN on a slab", "program": "dft"}, "notes": ["The cut leaves half of one plane on each side, and a face that ends in a whole plane can have very different values.", "The cut breaks 4.9 Ga–S (2.20 to 2.33 Å) and 2.4 Al–S (2.29 Å) bonds per nm², for the two new faces together.", "The slab's two sides differ, so its energy and stress are their means, and any pair of numbers is in the order of the terminations.", "The slab is bare and stoichiometric. A learned potential (PET-OMat) chose its cut.", "The remaining notes are on the crystal's structure and ground state.", "The gap in r²SCAN is typically 20 to 30% too narrow, by our tests."], "caution": "Some of these results are doubtful; see the notes after them.", "structure": {"cell": {"a": 11.277, "b": 6.476, "c": 7.04, "beta": 121.31}, "sites": [["Ga", "4a", 0, 0.0996, 0], ["Al", "4a", 0.1583, 0.4325, 0.4885], ["S", "4a", 0.127, 0.09, 0.3844], ["S", "4a", 0.2933, 0.4208, 0.8701], ["S", "4a", 0.4588, 0.0887, 0.3562]], "relaxed_in": "r²SCAN", "starting_structure": "a calculated one, made by putting other elements into a structure from the Materials Project or the Crystallography Open Database and relaxing it with the learned potential PET-OMat", "slab": {"atoms": 80, "thickness_A": 21.4, "surface_cell": {"a": 7.11, "b": 11.6, "gamma": 84.0}}}, "values": {"mean_surface_energy_J_per_m2": null, "ionisation_energy_eV": null, "electron_affinity_eV": null}, "ground_state": {"method": "r²SCAN", "program": "dft", "energy_above_hull_meV_per_atom": 10, "magnetic_order": "none"}, "notes_on_the_results": {"notes": ["As cut, the slab has an electric field inside, from a polar cut or from charge that passes between its sides, and it wasn't relaxed. Another termination of this face needn't have one. Such a field tilts a slab's levels, and makes its energy depend on its thickness. So its figures are unreliable, and none is given as a value.", "The remaining notes are on the crystal's structure and ground state.", "The crystal lies 10 meV per atom above another structure of this formula, one built by analogy with a form of GaCrSe₃, in space group Pnma."], "on_the_method": {"known_error": "None applies, since it gives no value."}}, "run_times": {"this_property": ["The learned potential PET-OMat, first guess at the structure, which DFT may not use (10 atoms): 11 s on 4 vCPUs (AMD EPYC).", "The learned potential PET-OMat, screening and relaxations of candidate slabs, 4 runs (at most 128 atoms): from 75 s (1 face) to 6.6 min (14 faces) on 16 vCPUs, summing to 11 min.", "r²SCAN single point, 16 runs: from 20 s (30 atoms, 12 k-points, cell with vacuum) to 5.3 min (80 atoms, 40 k-points, cell with vacuum) on 16 vCPUs, summing to 18 min.", "r²SCAN single point, 6 runs: from 8 s (10 atoms, 72 k-points) to 51 s (40 atoms, 4 k-points, cell with vacuum) on 4 vCPUs, summing to 2.5 min.", "r²SCAN relaxation in a fixed cell, 7 runs (cell with vacuum): from 18 s (30 atoms, 9 k-points, 7 steps) to 5.0 min (40 atoms, 36 k-points, 7 steps) on 16 vCPUs, summing to 8.3 min.", "r²SCAN single point with band energies, 3 runs (cell with vacuum): from 52 s (60 atoms, 9 k-points, bands at 17 k-points) to 96 s (40 atoms, 72 k-points, bands at 20 k-points) on 16 vCPUs, summing to 3.8 min.", "r²SCAN single point with band energies, 2 runs (10 atoms, bands at 1 k-point): 6 s (48 k-points) and 7 s (36 k-points) on 4 vCPUs (AMD EPYC).", "HSE06 single point with band energies (10 atoms, 48 k-points, bands at 5 k-points): 17 s on 16 vCPUs (AMD EPYC).", "HSE06 single point, 3 runs (cell with vacuum): from 35 s (40 atoms, 4 k-points) to 99 s (30 atoms, 12 k-points) on 16 vCPUs, summing to 3.3 min.", "Together these used 12 vCPU-hours.", "These runs were for 5 cuts of its faces together."]}}